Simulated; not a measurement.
{"formula": "SrMnGe2", "space_group": "P2_1/m", "property": "orbital make-up of the electronic states", "method": {"name": "r²SCAN, with Löwdin's projections of the states", "program": "our DFT code", "known_error": "In our tests on 61 crystals, our DFT code and VASP agreed within 0.05 eV on a centre and 1 point on a share nine times in ten, but another choice of orbitals often changes a share by 10 to 60% of itself, and typically moves a centre by 0.1 eV, or by 0.3 for an early metal's d and 0.7 for a metal's p."}, "notes": ["Our DFT code projects the states on free atoms' orbitals, made orthogonal by Löwdin's method, and our own script averages over energy, so counts and shares are approximate.", "A shell's centre is the mean energy of the middle 80% of its filled states, over all its element's atoms, and its marks are the means around their 10% and 90% points. Its count includes its share of the bonds, so a formally empty shell has one too.", "Energies are from the Fermi level, and states are counted down to −12 eV, or −17 for Ge 4s and Ge 4p. A shell may have gaps between its marks, so its centre is a mean and needn't be a level. Weight in a distant band can pull a mark far out, and the centre too.", "Densities of states are of both spins, and are converged to about 5%, except beside narrow peaks and in dips. Those at the Fermi level are averaged over about 0.1 eV, so beside a steep edge they take in its tail.", "The rest of the states lies in shells that aren't named, such as most elements' outer s, or in no orbital, as between the atoms. Most metals' empty p shells aren't projected on, so their neighbours' counts and shares take in part of that weight.", "The empty d shell of Sr is projected on for the shares, and not for the counts.", "The d shell of Sr is wide enough to take in part of the neighbours' states, so its weight at the Fermi level can be too high.", "The remaining notes are on the crystal's structure and ground state.", "r²SCAN can give a metal moments that are too large, or that the real one lacks, and can choose the wrong order."], "caution": "The crystal's structure or ground state is in some doubt; see the notes after the results.", "structure": {"cell": {"a": 4.72, "b": 4.258, "c": 9.118, "beta": 102.98}, "sites": [["Sr", "2e", 0.0903, 0.25, 0.2031], ["Mn", "2e", 0.3477, 0.25, 0.6324], ["Ge", "2e", 0.4614, 0.25, 0.9193], ["Ge", "2e", 0.7897, 0.25, 0.5127]], "relaxed_in": "r²SCAN", "starting_structure": "a calculated one from the Alexandria database"}, "values": {"filled_shells": {"Mn 3d": {"electrons_per_atom": 5.6, "centre_eV": -3.27, "lower_mark_eV": -4.4, "upper_mark_eV": -1.3}, "Ge 4s": {"electrons_per_atom": 1.6, "centre_eV": -8.74, "lower_mark_eV": -10.6, "upper_mark_eV": -4.4}, "Ge 4p": {"electrons_per_atom": 3.4, "centre_eV": -2.74, "lower_mark_eV": -6.1, "upper_mark_eV": -0.8}}, "states_at_the_fermi_level_per_eV_per_atom": 0.33, "mean_states_per_eV_per_atom_in_ranges_from_the_fermi_level": {"−1.5 to 0 eV": 0.41, "−0.3 to 0 eV": 0.34, "0 to 0.3 eV": 0.33, "0 to 1.5 eV": 0.61}, "shares_at_the_fermi_level_percent": {"Ge 4p": 43, "Mn 3d": 28, "Sr 4d": 18, "Ge 4s": 5, "the rest": 6}, "states_at_the_fermi_level_per_eV_per_atom_of_its_element": {"Sr 4d": 0.24, "Mn 3d": 0.37, "Ge 4s": 0.032, "Ge 4p": 0.28}}, "ground_state": {"method": "r²SCAN", "program": "our DFT code", "energy_above_hull_meV_per_atom": 84, "magnetic_order": "antiferromagnetic"}, "notes_on_the_results": {"notes": ["Within 1.5 eV of the Fermi level the density of states, per eV and atom and averaged over about 0.1 eV, is highest (0.84) at +1.25 eV. Within 1.5 eV of the Fermi level it is lowest (0.31) at −0.55 eV.", "The remaining notes are on the crystal's structure and ground state.", "The crystal's relaxation began in space group Cmcm with 8 atoms in the primitive cell, and didn't keep that symmetry.", "Against the structure on which the magnetic orders were first compared, the lowest one's relaxation strains the crystal by up to 3.1% and shifts atoms by up to 0.16 Å."]}, "run_times": {"this_property": ["Our DFT code, r²SCAN single point with density of states, 2 runs (16 atoms, 128 k-points, 896-point k-mesh for the density of states, spin-polarised): 84 s to 3.7 min each on 16 vCPUs.", "Of these, the runs added for the analysis of the shells (methods run: r²SCAN) used 59 vCPU-minutes.", "Of these, the runs added for the analysis of the Fermi level (methods run: r²SCAN) used 22 vCPU-minutes.", "A calculation may also rest on runs that weren't added for it."]}}